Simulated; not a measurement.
{"property": "how strain changes a hop's barrier", "host": "bixbyite Y2O3", "formula": "Y2O3", "defect": "an interstitial vanadium", "symbol": "V_i", "method": "Plane-wave PAW DFT, in a supercell of 160 sites with one k-point away from Γ, Gaussian smearing of 0.01 eV and no symmetry, at 0 K and without vibrations, dispersion or spin–orbit coupling. The starts are the lowest form and the highest saddle of the lowest path for long-range travel that a search with elastic bands had found in r²SCAN, without strain and with an older build. r²SCAN relaxed the atoms to 0.005 eV/Å without strain, and to 0.01 at each strain of the series. The saddle, to twice those forces, came from a minimum-mode search that tested its curvature and order once but not its ends, and was mostly followed by relaxations across that mode and our own Newton steps along it. HSE06 and PBEsol each moved the atoms again, without strain. Each method has its own lattice and elastic constants, and its cutoff's middle is 570 eV in r²SCAN, 510 eV in HSE06 and 510 eV in PBEsol. Each relaxed cell was searched for lower electronic states, with an open shell's net spin held. A strained one starts from the unstrained structure and magnetic order, so another form may come lower under strain. Dipoles come from the stress less the perfect supercell's, averaged over the defect's own symmetry. Charged formation energies have Kumagai and Oba's correction, with r²SCAN's static permittivity and its slope in the strain. Their dipoles take the band edge's own slope, in place of the program's estimated offset. A barrier is a plain difference of energies.", "known_error": "This kind missed its check against measurements. The main methods missed five measured migration volumes, all small, by 93% of their mean size on average. Only one was in a host with a gap, germanium, where r²SCAN has the right sign but over twice the size. No saddle's anisotropy was checked. A migration volume can depend on the supercell's size, mostly in oxides and Ge. In r²SCAN a larger supercell changed 13 of 77 migration volumes by over 10% and 0.5 Å³, with a median of 19% among those. Ten of them were among the 32 in oxides, and two among the five in Ge.", "definitions": "Strain and stress are positive in tension. The conventional cell's a lies along x and its b in the plane of x and y, and tensors are listed as xx, yy, zz, yz, xz and xy. The elastic dipole is minus the formation energy's slope in the strain, with the atoms' chemical potentials fixed. The relaxation volume is that energy's slope in the pressure, where 1 Å³ is 6.24 meV/GPa. It's the crystal's change of volume at a fixed number of sites. An atom's listed neighbours are only its nearest, and may leave out bonds that are over about a tenth longer. A charged defect's values depend on where its electrons go, and have the Fermi level tied to the valence band's top unless they name the conduction band. Where a strain splits either edge, dipoles and slopes take its mean. The barrier is the saddle's energy over the lowest form's, which needn't lie beside it, and leaves out the defect's formation. The migration dipole is the saddle's less the mean over the lowest form's orientations, and a positive migration volume means that pressure raises the barrier. Under biaxial strain the crystal is a film on the named plane with a free face, and under uniaxial stress a bar along the named direction with free sides, both by linear elasticity. Slopes are for the printed orientation under each equivalent plane or direction. The series takes at each sign the one that lowers the energy most, as if the defect could turn, and does so for the form and the saddle separately, so it gives the easiest copy of this hop, which needn't be enough for long-range travel. The barrier's slopes hold only while a strain splits the lowest form's orientations by less than kT.", "notes": ["This charge needn't be the stable one at a given Fermi level.", "All the methods share a supercell and k-point that needn't have the host's symmetry. Where an unpaired electron has nearly equal orbitals to choose from, that can pick one or turn the dipole."], "host_crystal": {"space_group": "Ia-3", "a_b_c_Å": {"r²SCAN": [10.609, 10.609, 10.609], "HSE06": [10.587, 10.587, 10.587], "PBEsol": [10.544, 10.544, 10.544]}, "volume_per_atom_Å3": {"r²SCAN": 14.93, "HSE06": 14.83, "PBEsol": 14.65}, "bulk_modulus_GPa": {"r²SCAN": 149, "HSE06": 149, "PBEsol": 149}, "elastic_constants_in_r²SCAN_GPa": {"C11": 223, "C12": 112, "C44": 75}, "band_gap_eV": {"r²SCAN": 4.67, "HSE06": 5.69, "PBEsol": 4.12}, "gap_under_pressure_meV_per_GPa": {"r²SCAN": 27.2, "HSE06": 28.9, "PBEsol": 25.6}}, "lowest_form": {"charge": 2, "net_spin_μB": 3, "structure_in_r²SCAN": {"point_group_within_0.04_Å": "-3", "in_words": "One V lies between the sites, with 6 O at 2.16 Å and 6 Y at 2.84 Å. The largest moments, in μB, are 2.40 on V.", "nearest_atoms_Å": ["V 0.00 0.00 0.00", "O -1.23 1.03 1.45", "O -1.45 -1.23 -1.03", "O 1.03 -1.45 1.23", "O 1.23 -1.03 -1.45", "O 1.45 1.23 1.03", "O -1.03 1.45 -1.23", "Y 0.01 -2.83 -0.32", "Y -2.83 0.32 -0.01", "Y -0.32 -0.01 -2.83", "Y -0.01 2.83 0.32", "Y 2.83 -0.32 0.01", "Y 0.32 0.01 2.83"]}, "Bader_charges_and_volumes_in_r²SCAN": "V +1.39 e and 10.2 Å³; the perfect host's O -1.47 e and 16.2 Å³; the perfect host's Y +2.21 e and 12.9 Å³", "elastic_dipole_eV": {"r²SCAN": [7.1, 7.1, 7.1, -2.3, -2.3, 2.3], "HSE06": [7.2, 7.2, 7.2, -2.1, -2.1, 2.1], "PBEsol": [6.9, 6.9, 6.9, -2.4, -2.4, 2.4]}, "relaxation_volume_Å3": {"r²SCAN": 7.6, "HSE06": 7.7, "PBEsol": 7.5}, "relaxation_volume_with_the_Fermi_level_at_the_conduction_band_Å3": {"r²SCAN": 16.3, "HSE06": 17.0, "PBEsol": 15.7}}, "saddle": {"charge": 2, "net_spin_μB": 3, "structure_in_r²SCAN": {"point_group_within_0.04_Å": "1", "in_words": "One V lies between the sites, with 3 O at 1.87 to 1.93 Å and 1 Y at 2.69 Å. The host's other largest moves are Y by 0.56 Å, Y by 0.36 Å and Y by 0.32 Å. The largest moments, in μB, are 2.40 on V.", "nearest_atoms_Å": ["V 0.00 0.00 0.00", "O 1.66 0.69 -0.51", "O -0.32 0.69 1.73", "O -0.77 -1.63 -0.67", "Y -2.29 -0.86 1.13", "Y 0.91 -0.97 -2.40", "Y 0.72 2.60 0.70"]}, "Bader_charges_and_volumes_in_r²SCAN": "V +1.24 e and 12.5 Å³", "elastic_dipole_eV": {"r²SCAN": [11.4, 13.7, 10.3, 2.0, -5.1, 4.4], "HSE06": [11.2, 13.8, 10.0, 2.4, -5.4, 4.5], "PBEsol": [10.6, 13.2, 8.2, 2.1, -5.0, 4.4]}, "relaxation_volume_Å3": {"r²SCAN": 12.7, "HSE06": 12.5, "PBEsol": 11.5}, "relaxation_volume_with_the_Fermi_level_at_the_conduction_band_Å3": {"r²SCAN": 21.4, "HSE06": 21.8, "PBEsol": 19.7}}, "hop": {"largest_moves_between_its_ends": "V by (-1.3, 1.4, -1.3) Å", "barrier_eV": {"r²SCAN": 2.41, "HSE06": 2.42, "PBEsol": 2.33}, "migration_dipole_eV": {"r²SCAN": [4.3, 6.5, 3.2, 2.0, -5.1, 4.4], "HSE06": [4.0, 6.6, 2.8, 2.4, -5.4, 4.5], "PBEsol": [3.7, 6.2, 1.3, 2.1, -5.0, 4.4]}, "migration_volume_Å3": {"r²SCAN": 5.0, "HSE06": 4.8, "PBEsol": 4.0}, "slopes_of_the_barrier": {"meV_per_%_of_biaxial_strain": {"(0 0 1)": {"r²SCAN": -76, "HSE06": -79, "PBEsol": -86}, "(0 1 0)": {"r²SCAN": -9, "HSE06": -4, "PBEsol": 14}, "(1 0 0)": {"r²SCAN": -55, "HSE06": -55, "PBEsol": -38}}, "meV_per_%_of_strain_under_uniaxial_stress": {"[1 1 0]": {"r²SCAN": -82, "HSE06": -85, "PBEsol": -87}, "[1 -1 0]": {"r²SCAN": 22, "HSE06": 22, "PBEsol": 18}, "[1 0 -1]": {"r²SCAN": -64, "HSE06": -66, "PBEsol": -55}, "[1 0 1]": {"r²SCAN": 57, "HSE06": 63, "PBEsol": 66}, "[0 1 -1]": {"r²SCAN": 2, "HSE06": 7, "PBEsol": 10}, "[0 1 1]": {"r²SCAN": -46, "HSE06": -51, "PBEsol": -40}}}, "classical_rates_with_an_assumed_prefactor_of_1e13_per_s": {"at_400_°C": {"log10_of_hops_per_s": {"r²SCAN": -5.0, "HSE06": -5.1, "PBEsol": -4.4}, "factor_at_1_GPa_of_pressure": {"r²SCAN": 0.58, "HSE06": 0.6, "PBEsol": 0.65}, "range_of_the_methods_in_decades": 0.7}}}, "agreement_of_the_methods": "Each of the defect's volumes and slopes has 3 methods. Of the 14 that aren't close to zero, they differ on the sign of 1 (the biaxial slope for the barrier on (0 1 0)), and their range is a median 15% of the largest size.", "series_in_r²SCAN": {"hydrostatic_pressure": {"volume_change_%": [-1.5, 0.0, 1.5], "pressure_GPa": [2.31, 0.0, -2.16], "lowest_form": {"mean_distance_from_V_to_its_6_nearest_O_Å": [2.157, 2.163, 2.169]}, "saddle": {"mean_distance_from_V_to_its_3_nearest_O_Å": [1.887, 1.893, 1.899]}, "barrier_eV": [2.479, 2.409, 2.339]}, "biaxial_strain_on_(0 0 1)_unless_another_is_named": {"strain_%": [-2.0, -1.0, 0.0, 1.0, 2.0], "stress_GPa": [-4.7, -2.29, 0.0, 2.16, 4.2], "volume_change_per_unit_strain": 0.99, "lowest_form": {"mean_distance_from_V_to_its_6_nearest_O_Å": [2.154, 2.159, 2.163, 2.167, 2.17]}, "saddle": {"plane": ["(0 1 0)", "(0 1 0)", null, "(0 0 1)", "(0 0 1)"], "mean_distance_from_V_to_its_3_nearest_O_Å": [1.886, 1.889, 1.893, 1.897, 1.9]}, "barrier_eV": [2.408, 2.413, 2.409, 2.326, 2.227]}, "uniaxial_stress_along_[1 1 0]_unless_another_is_named": {"strain_%": [-1.0, 0.0, 1.0], "stress_GPa": [-1.81, 0.0, 1.76], "volume_change_per_unit_strain": 0.4, "lowest_form": {"direction": ["[1 -1 0]", null, "[1 1 0]"], "mean_distance_from_V_to_its_6_nearest_O_Å": [2.159, 2.163, 2.162]}, "saddle": {"direction": ["[1 0 1]", null, "[1 1 0]"], "mean_distance_from_V_to_its_3_nearest_O_Å": [1.891, 1.893, 1.895]}, "barrier_eV": [2.373, 2.409, 2.355]}}, "run_times": ["r²SCAN relaxation and search for lower states of the perfect supercell, in the DFT code (160 atoms): 117 s on 16 vCPUs (AMD EPYC).", "r²SCAN relaxation and search for lower states, in the DFT code (161 atoms): 337 s on 16 vCPUs (Intel Xeon 6975P-C).", "r²SCAN relaxations and searches for lower states under strain of the perfect supercell, in the DFT code, 6 runs (160 atoms): 205 to 550 s each on 16 vCPUs (AMD EPYC).", "r²SCAN relaxations and searches for lower states under strain, in the DFT code (161 atoms): 3,774 s on 16 vCPUs (Intel Xeon Platinum 8488C).", "r²SCAN saddle search and search for lower states, in the DFT code (161 atoms): 2,941 s on 16 vCPUs (Intel Xeon 6975P-C).", "r²SCAN saddle searches and searches for lower states under strain, in the DFT code (161 atoms): 9,033 s on 16 vCPUs (Intel Xeon 6975P-C).", "HSE06 relaxation and search for lower states of the perfect supercell, in the DFT code (160 atoms): 39 s on one H200.", "HSE06 relaxation and search for lower states, in the DFT code (161 atoms): 37 s on one H100.", "HSE06 saddle search and search for lower states, in the DFT code (161 atoms): 106 s on one H100.", "PBEsol relaxation and search for lower states of the perfect supercell, in the DFT code (160 atoms): 136 s on 8 vCPUs (AMD EPYC).", "PBEsol relaxation and search for lower states, in the DFT code (161 atoms): 260 s on 8 vCPUs (AMD EPYC 9755).", "PBEsol saddle search and search for lower states, in the DFT code (161 atoms): 2,532 s on 8 vCPUs (AMD EPYC 9755)."]}